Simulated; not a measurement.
{"formula": "K3Li2PtF9", "space_group": "P-3m1", "property": "refractive index and optical absorption", "method": {"name": "r²SCAN by independent particles, moved to HSE06's gap, without excitons, local fields, phonons or spin–orbit coupling", "program": "dft", "known_error": "In our tests on 54 crystals with direct gaps over 1.2 eV, it missed the refractive index measured below the gap by 3% on average, while Abbe numbers were about a quarter too high, and absorption near the edge was often only half the measured."}, "notes": ["If p, d or f levels of Pt form a band edge, spin–orbit coupling mixes them, which can brighten a weak or forbidden transition, though not one that parity forbids, and can shrink the spread between polarisations.", "If this gap lies between the filled and the empty d levels of Pt, excitations within that shell can absorb light far below it.", "The onsets share the error of HSE06's gap. We have no test on such crystals, and in our tests on nine compounds of Pd, Pt or Ir without moments, none an oxide, fluoride or chloride, HSE06 missed the measured gap by 0.3 eV on average, either way.", "The remaining notes are on the crystal's structure and ground state.", "In our tests on compounds of Rh, Ir, Pd, Pt or Au with oxygen or a halogen, the gap in r²SCAN was typically 30 to 50% narrower than HSE06's, which may itself be too wide.", "With spin–orbit coupling a gap in r²SCAN is usually too narrow, so it needn't be nearer the real one than the gap without."], "caution": "Some of these results are doubtful; see the notes after them.", "structure": {"cell": {"a": 5.712, "c": 7.211}, "sites": [["K", "1a", 0, 0, 0], ["K", "2d", "1/3", "2/3", 0.2963], ["Li", "2d", "1/3", "2/3", 0.8898], ["Pt", "1b", 0, 0, 0.5], ["F", "3e", 0.5, 0, 0], ["F", "6i", 0.1608, 0.8392, 0.6549]], "relaxed_in": "r²SCAN", "starting_structure": "a calculated one from the Alexandria database"}, "values": {"refractive_index_at_long_wavelengths": 1.52, "electronic_permittivity": 2.32, "refractive_index_at_589_nm": 1.54, "refractive_index_at_589_nm_by_polarisation": {"across c": 1.53, "along c": 1.55}, "birefringence_at_long_wavelengths": 0.011, "birefringence_at_589_nm": 0.013, "abbe_number": 54, "onset_of_direct_absorption_at_1_per_μm_eV": 5.04, "onset_above_band_gap_eV": 0.25, "onset_of_direct_absorption_at_10_per_μm_eV": 5.68, "direct_absorption_at_589_nm_per_μm": 0, "efficiency_of_an_ideal_solar_cell_0.5_μm_thick_by_direct_absorption_percent": 0.0}, "ground_state": {"method": "r²SCAN", "program": "dft", "energy_above_hull_meV_per_atom": 22, "magnetic_order": "none"}, "notes_on_the_results": {"notes": ["Every transition is moved up by 1.63 eV, which makes the least direct gap 4.87 eV, as in HSE06. The band gap in HSE06 is 4.78 eV, and without phonons nothing is absorbed between the two.", "The transition across r²SCAN's least direct gap, at L, is forbidden or nearly so: its Kane energy 2|p|²/m is under 0.01 eV. The first transition at that point whose mean Kane energy is 1 eV or more lies 2.86 eV higher.", "Some polarisation reaches 1 per μm at 4.93 eV, and at 5.04 eV all of them do, a spread of 0.11 eV. By axis, it is first reached at 5.04 eV across c and 4.93 eV along c. In between, the strongest absorption falls back to 1.1 per μm, at 5.02 eV.", "Up to 12 eV, the mean ε₂, smoothed by 0.1 eV, has peaks of 0.57 at 5.8 eV, 0.37 at 6.4 eV, 2.5 at 7.8 eV and 6.5 at 9.0 eV.", "Spin–orbit coupling, which is left out, narrows the least direct gap by 0.19 eV, and may move the onsets by as much."]}, "run_times": {"this_property": ["HSE06 single point with band energies (15 atoms, 36 k-points, bands at 4 k-points): 11 s on 16 vCPUs (AMD EPYC).", "r²SCAN single point with independent-particle optics (15 atoms, 100 k-points, 107 bands, k·p interpolation between the k-points): 44 s on 4 vCPUs (Intel Xeon).", "r²SCAN single point with independent-particle optics (15 atoms, 100 k-points, 1 k-point for the optics, 29 empty bands): 6 s on 4 vCPUs (AMD EPYC).", "Together these used 6.3 vCPU-minutes."]}}